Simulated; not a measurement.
{"formula": "La3MgZn2", "space_group": "P4/mmm", "property": "plasma frequency and Fermi velocity", "method": {"name": "r²SCAN", "program": "The DFT code and BoltzTraP2 26.3.1", "known_error": "In our tests on 28 metals, its plasma frequencies missed the measured ones by 13% in the median and were mostly too high, most of all in the magnets Fe and FeSn, at 1.7 and 2.6 times the measured."}, "notes": ["BoltzTraP2 interpolated the bands from 315 irreducible k-points. The sums over the Fermi surface are at 300 K, without spin–orbit coupling. The plasma frequency is Drude's, unscreened. All electrons are taken to have one mean free path λ, which isn't calculated. Correlations that make electrons heavier are left out."], "values": {"plasma_frequency_eV": 3.32, "rms_fermi_velocity_1e5_m_per_s": 3.49, "resistivity_times_mean_free_path_1e-16_ohm_m2": 18.7, "lowest_plasma_frequency_eV": 3.29, "highest_plasma_frequency_eV": 3.34, "resistivity_times_mean_free_path_along_best_axis_1e-16_ohm_m2": 18.0, "resistivity_times_mean_free_path_along_worst_axis_1e-16_ohm_m2": 20.2}, "structure": {"cell": {"a": 3.805, "c": 11.623}, "sites": [["La", "1a", 0, 0, 0], ["La", "2g", 0, 0, 0.3106], ["Mg", "1d", 0.5, 0.5, 0.5], ["Zn", "2h", 0.5, 0.5, 0.1612]], "relaxed_in": "r²SCAN", "starting_structure": "a calculated one from the Alexandria database"}, "ground_state": {"method": "r²SCAN", "program": "dft", "energy_above_hull_meV_per_atom": 1, "magnetic_order": "none"}, "notes_on_the_results": {"notes": ["The plasma frequency is 3.34 eV in the ab plane and 3.29 along c, with a root mean square of 3.32. On their own k-mesh, these sums have 0.97 states per eV and atom at the Fermi level.", "The resistivity times λ is 18.0 × 10⁻¹⁶ Ω m² in the ab plane and 20.2 along c, with a harmonic mean of 18.7."]}, "run_times": {"this_property": ["r²SCAN single point with band energies, 2 runs (6 atoms, 256 k-points): 13 s (bands at 56 k-points) and 16 s (bands at 126 k-points) on 4 vCPUs (AMD EPYC).", "r²SCAN single point with band energies, 3 runs (6 atoms, 256 k-points): from 8 s (bands at 315 k-points) to 10 s (bands at 320 k-points) on 16 vCPUs (AMD EPYC), summing to 28 s.", "BoltzTraP2, band interpolation and Boltzmann transport, 3 runs (6 atoms, 6 bands): from 5 s (126 irreducible k-points) to 7 s (56 irreducible k-points) on 4 vCPUs (Intel Xeon), summing to 18 s.", "Together these used 11 vCPU-minutes."]}}